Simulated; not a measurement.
{"conductor": "Cu (fcc)", "space_group": "Fm-3m (225)", "shape": "a free-standing wire along [111]", "atoms_in_the_bare_cut's_repeat": "Cu10", "nominal_diameter_nm_at_r²SCAN's_lattice": 0.48, "series": ["The wires of Cu (fcc) along [111]"], "about": "The ballistic conductance counts the channels that are open along the current, with the atoms at rest. It's the most that this perfect periodic structure could pass, with ideal contacts, and isn't a resistivity: a real line conducts far less once it's longer than a mean free path, and roughness can scatter its surface's states most.", "method": "Plane-wave PAW DFT in VASP, in r²SCAN, PBEsol and RPBE, at 450 eV, with the datasets Cu, about 11 Å of vacuum and no dipole correction. The structure is r²SCAN's, and in PBEsol and RPBE it's scaled evenly to that method's own bulk volume, without being relaxed again. The self-consistent run, which gives the work function, has a Gaussian smearing of 0.06 eV, and k-points that span 60 Å or more. In its fixed potential we took the bands and their slopes at 53 k-points in r²SCAN, on a mesh that is 7 times as fine near the Fermi level. Our own script then continued each level linearly across its cell of that mesh, found the chemical potential at 300 K, and averaged the number of open channels over the electrons' energies. The bulk's values are calculated likewise, along the same direction. The nominal diameter and cross-section are those of a cylinder that holds the conductor's atoms at the bulk's mean volume for an atom. The excess energy is at 0 K, over as much of the bulk crystal as its atoms make. 1 fΩ m² is 10⁻¹⁵ Ω m², and one quantum is 77.5 µS.", "structure_found_by": "Of the round cuts of about this diameter through the crystal, we took the one that breaks the fewest bonds for its girth, by a count of bonds and not by DFT. It keeps r²SCAN's bulk lattice along its axis, in the shortest repeat. PBEsol relaxed all its atoms, both as cut and from a shaken start with no symmetry. The shaken one ended no lower, to within 5 meV, so r²SCAN then relaxed the other. Longer repeats and other packings weren't searched, so it needn't be the lowest form, and a real wire might reconstruct or break up. r²SCAN's relaxation has 0.1 eV of smearing, and k-points that span 40 Å or more. With those it also tried a start with parallel moments and one with mixed signs. No moment of 0.1 μB stayed that lowers the cell by 3 meV, so the final runs start with no spin. r²SCAN was also searched again with its final run's settings, from parallel and mixed moments, and the lowest settled state is taken if it's over 3 meV lower, in that method alone and with no further relaxation.", "tests": "Our sums gave free electrons' exact conductance within 1% in one, two and three dimensions, but they can miscount at a node or a small gap, usually upwards, unless the mesh there is very fine. Several metals' bulk conductances are within about 1% of those that a second code, our DFT code, gave by another method, and CoSi's and CuAl2's within 3%. A finer mesh moved most tested bulks' by at most about 1%. In six wires, of Cu, Ru, Mo, NiAl, CoSi and NbAs, a cutoff of 600 eV, 5 Å more vacuum or denser k-points in the self-consistent run moved r²SCAN's conductance by at most 1.3%, its excess energy by 0.2% and its work function by 0.09 eV (2%). Two other settings matter more. ", "lab_check": "The conductance hasn't been checked against measurements. The work functions missed our check, on 24 clean faces of ten elements, in films of 1.5 nm or more, against Derry, Kern and Worth's recommended values (as arXiv:1902.07811 quotes them). On average r²SCAN's were 0.28 eV (5.9%) off, PBEsol's 0.20 eV (4.2%) and RPBE's 0.41 eV (8.7%), mostly too low, where our mark was 5%. Their changes between faces were 38 to 43% off, against a mark of 35%, though about 89% had the right sign.", "doubts": ["Some of these results are doubtful; see the notes after them."], "results": {"r²SCAN": {"ballistic_conductance_along": {"[111]": {"in_quanta_of_2e2_over_h": 3.0, "per_area_of_the_cross_section_per_fOhm_m2": 1.26, "the_bulk's_per_fOhm_m2": 1.12, "over_the_bulk's": 1.13, "quanta_with_the_chemical_potential_shifted_by_eV": {"-0.2": 2.94, "-0.1": 2.99, "+0.1": 3.0, "+0.2": 2.99}, "conductivity_over_the_bulk's_if_all_states_had_one_lifetime": 1.09}}, "density_of_states_at_the_chemical_potential_per_eV_and_atom_of_the_conductor": 0.243, "the_bulk's_density_of_states": 0.282, "work_function_eV": 4.29, "excess_energy_eV_per_atom": 1.134, "excess_energy_per_nominal_surface_J_m2": 1.93}, "PBEsol": {"lengths_scaled_by": 0.9966, "ballistic_conductance_along": {"[111]": {"in_quanta_of_2e2_over_h": 3.0, "per_area_of_the_cross_section_per_fOhm_m2": 1.27, "the_bulk's_per_fOhm_m2": 1.12, "over_the_bulk's": 1.13, "quanta_with_the_chemical_potential_shifted_by_eV": {"-0.2": 2.94, "-0.1": 2.99, "+0.1": 3.0, "+0.2": 2.97}, "conductivity_over_the_bulk's_if_all_states_had_one_lifetime": 1.08}}, "density_of_states_at_the_chemical_potential_per_eV_and_atom_of_the_conductor": 0.255, "the_bulk's_density_of_states": 0.295, "work_function_eV": 4.37, "excess_energy_eV_per_atom": 1.168, "excess_energy_per_nominal_surface_J_m2": 2.0}, "RPBE": {"lengths_scaled_by": 1.0272, "ballistic_conductance_along": {"[111]": {"in_quanta_of_2e2_over_h": 3.0, "per_area_of_the_cross_section_per_fOhm_m2": 1.19, "the_bulk's_per_fOhm_m2": 1.06, "over_the_bulk's": 1.12, "quanta_with_the_chemical_potential_shifted_by_eV": {"-0.2": 3.0, "-0.1": 3.0, "+0.1": 3.0, "+0.2": 2.95}, "conductivity_over_the_bulk's_if_all_states_had_one_lifetime": 1.07}}, "density_of_states_at_the_chemical_potential_per_eV_and_atom_of_the_conductor": 0.27, "the_bulk's_density_of_states": 0.309, "work_function_eV": 4.15, "excess_energy_eV_per_atom": 0.839, "excess_energy_per_nominal_surface_J_m2": 1.35}}, "agreement_on_the_conductance_per_area": {"[111]": {"range_across_methods_as_percent_of_their_mean": 6, "it_is": "above the bulk's in every method"}}, "inside_the_wire": {"about": "In r²SCAN. The shares of the conductance along [111] weigh each state by its projections on the atoms' spheres, which favour d orbitals.", "a_bond_joins_atoms_of_the_ideal_cut_within_A": 3.03, "percent_of_the_bulk's_bonds_lost": 50, "mean_change_in_a_bond's_length_percent": -2.1, "widest_distance_across_between_nuclei_A": 3.9, "percent_of_atoms_that_lost_a_bond": 100, "percent_of_the_conductance_on_those": 100}, "structure_in_r²SCAN": {"repeat_A": [[6.1932, 0.0, 0.0]], "currents'_directions": {"[111]": [1.0, 0.0, 0.0]}, "atoms_A": [["Cu", 4.422, 3.278, 7.689], ["Cu", 1.771, 4.422, 5.648], ["Cu", 0.0, 2.752, 6.047], ["Cu", 0.0, 4.948, 7.289], ["Cu", 3.893, 3.242, 5.303], ["Cu", 2.3, 2.364, 6.859], ["Cu", 3.893, 5.336, 6.478], ["Cu", 2.3, 4.458, 8.034], ["Cu", -0.497, 4.817, 4.949], ["Cu", 0.497, 2.883, 8.388]]}, "notes_on_the_results": {"doubts": ["An atom moved by 0.6 Å from the ideal cut, so this has partly rebuilt itself, and may no longer have the named faces or the crystal's packing.", "In r²SCAN, PBEsol and RPBE the chemical potential is over 0.05 eV from the self-consistent run's Fermi level, so that run's k-points or smearing may be too coarse, and the work function may be as far off."]}, "run_times": ["r²SCAN relaxation of a bulk crystal, in VASP (1 atoms): 18 s on 16 vCPUs (AMD EPYC).", "r²SCAN bands of a bulk crystal, in VASP (1 atoms): 175 s on 16 vCPUs (AMD EPYC).", "PBEsol relaxation of a bulk crystal, in VASP, 2 runs (1 atoms): 5 to 10 s each on 16 vCPUs (AMD EPYC).", "PBEsol bands of a bulk crystal, in VASP (1 atoms): 83 s on 16 vCPUs (AMD EPYC).", "RPBE relaxation of a bulk crystal, in VASP, 2 runs (1 atoms): 6 to 14 s each on 16 vCPUs (AMD EPYC).", "RPBE bands of a bulk crystal, in VASP (1 atoms): 78 s on 16 vCPUs (AMD EPYC).", "PBEsol relaxation of a wire, in VASP, 2 runs (10 atoms): 351 to 1,784 s each on 32 vCPUs (AMD EPYC).", "r²SCAN relaxation of a wire, in VASP (10 atoms): 700 s on 32 vCPUs (AMD EPYC).", "r²SCAN single point of a wire, in VASP, 4 runs (10 atoms): 116 to 372 s each on 32 vCPUs (AMD EPYC, Intel Xeon).", "r²SCAN bands of a wire, in VASP (10 atoms): 738 s on 32 vCPUs (AMD EPYC).", "r²SCAN single point of a bulk crystal, in VASP (1 atoms): 39 s on 16 vCPUs (AMD EPYC).", "PBEsol bands of a wire, in VASP (10 atoms): 389 s on 32 vCPUs (AMD EPYC).", "PBEsol single point of a bulk crystal, in VASP (1 atoms): 25 s on 16 vCPUs (AMD EPYC).", "RPBE bands of a wire, in VASP (10 atoms): 207 s on 32 vCPUs (Intel Xeon).", "RPBE single point of a bulk crystal, in VASP (1 atoms): 22 s on 16 vCPUs (AMD EPYC)."]}